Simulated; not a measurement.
{"formula": "GeO", "space_group": "Pmn2_1", "property": "one free layer's structure and bands, and the energy to peel it off the crystal", "method": {"name": "r²SCAN+rVV10, with HSE06 for the gap that is marked so", "program": "dft", "known_error": "In our tests its exfoliation energies lay within the wide scatter of measurements for three crystals and 35% under the one measurement for a fourth, the gaps of 11 monolayers were on average a fifth narrower than tunnelling spectra give on a substrate (which itself narrows them), and the ionisation energies of three dichalcogenides were within 0.15 eV of the usual values on a substrate, so that with the narrow gaps their affinities came out 0.4 to 0.6 eV too large, while wide-gap BN's ionisation energy was 1.5 eV too small. Those tests were all without HSE06."}, "notes": ["Energies are for each Å² that the layer has in the crystal.", "X lies along the layer's a, and Y along its b.", "The layer's values leave out spin–orbit coupling.", "The layer was relaxed with about 14 Å of vacuum between its images, keeping its symmetry, and wasn't tested for distortions or unstable vibrations. Its cell is converged to about 0.3% by its stress, with any steps made between relaxations in fixed cells.", "The space group and the ground state are the bulk crystal's, as are the sizes of the errors in the later notes, though their warnings about the method hold for the layer too.", "The remaining notes are on the crystal's structure and ground state.", "The gap in r²SCAN+rVV10 is typically 20 to 30% too narrow, by our tests."], "caution": "Some of these results are doubtful; see the notes after them.", "structure": {"free_layer": {"layer_group_in_its_standard_setting": "pm2_1n", "cell": {"a": 2.956, "b": 4.182, "gamma": 90.0}, "columns": ["element", "x", "y", "height_Å"], "atoms": [["Ge", 0.0, 0.125, -1.157], ["Ge", 0.5, 0.625, 1.157], ["O", 0.5, 0.375, -0.48], ["O", 0.0, 0.875, 0.48]], "relaxed_in": "r²SCAN+rVV10"}, "bulk_crystal": {"cell": {"a": 2.962, "b": 4.49, "c": 4.608}, "sites": [["Ge", "2a", 0, 0.2353, 0], ["O", "2a", 0, 0.988, 0.3402]], "relaxed_in": "r²SCAN+rVV10", "starting_structure": "a calculated one from the Alexandria database"}}, "values": {"exfoliation_energy_meV_per_Å2": 21.9, "exfoliation_energy_meV_per_atom": 75, "exfoliation_energy_without_relaxing_the_layer_meV_per_Å2": 26.3, "layer_band_gap_eV": 3.23, "layer_gap_is_direct": false, "layer_least_direct_gap_eV": 3.35, "layer_valence_top_at": "a point 0.7 of the way from Γ to X", "layer_conduction_bottom_at": "a point 0.9 of the way from Γ to X", "layer_band_gap_hse06_eV": 3.83, "layer_ionisation_energy_eV": 6.15, "layer_electron_affinity_eV": 2.92, "layer_magnetic_order": "none", "layer_thickness_between_outermost_nuclei_Å": 2.31, "layer_strain_when_freed_percent": {"least": -9.2, "greatest": -0.2}, "layer_spacing_in_the_crystal_Å": 4.49, "shortest_contact_between_layers_Å": 3.63}, "ground_state": {"method": "r²SCAN+rVV10", "program": "dft", "energy_above_hull_meV_per_atom": 212, "magnetic_order": "none"}, "notes_on_the_results": {"notes": ["Where the edges lie is less sure than the gap, since other valleys may come close.", "In HSE06, by the DFT code, at the same positions and without spin–orbit coupling, the layer's gap is 3.83 eV, direct or nearly so. The crystal's gap in HSE06 is 1.62 eV.", "The shortest contact between the crystal's layers is Ge–Ge, which may be partly a chemical bond, unlike those in the van der Waals crystals of our tests.", "The remaining notes are on the crystal's structure and ground state.", "Another structure of this formula, one built by analogy with a form of PbO, in space group Pca2_1, lies 42 meV per atom below the crystal."]}, "run_times": {"this_property": ["r²SCAN+rVV10 single point, 5 runs (4 atoms): from 6 s (240 k-points) to 11 s (48 k-points, cell with vacuum) on 4 vCPUs (AMD EPYC), summing to 45 s.", "r²SCAN+rVV10 relaxation in a fixed cell, 8 runs (4 atoms, 40 k-points, cell with vacuum): from 11 s (3 steps) to 19 s (8 steps) on 4 vCPUs (AMD EPYC), summing to 2.0 min.", "r²SCAN+rVV10 single point with band energies, 3 runs (4 atoms, 48 k-points, cell with vacuum): from 14 s (bands at 37 k-points) to 20 s (bands at 81 k-points) on 4 vCPUs (AMD EPYC), summing to 48 s.", "HSE06 single point with band energies, 2 runs (4 atoms): 13 s (30 k-points, bands at 5 k-points) and 26 s (250 k-points, bands at 4 k-points) on 16 vCPUs.", "Together these used 24 vCPU-minutes."]}}